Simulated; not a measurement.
{"formula": "HfW2O8", "space_group": "P-3m1", "property": "band gap", "method": {"name": "HSE06, without phonons or spin–orbit coupling, but for the values that name the coupling", "program": "dft"}, "notes": ["HSE06's band edges were sought on its k-mesh, at points where the ground state's bands lie at or near their edges, and where its own levels pointed to a narrower gap. So a place that symmetry doesn't fix is usually taken from those bands, and is only rough.", "The change that spin–orbit coupling makes to the gap is from HSE06 made self-consistent with it.", "Coordinates of k are in the reciprocal axes of the conventional cell."], "structure": {"cell": {"a": 5.896, "c": 5.618}, "sites": [["Hf", "1a", 0, 0, 0], ["W", "2d", "1/3", "2/3", 0.3063], ["O", "2d", "1/3", "2/3", 0.6127], ["O", "6i", 0.1665, 0.8335, 0.2066]], "relaxed_in": "r²SCAN+rVV10", "starting_structure": "a calculated one from the Open Quantum Materials Database"}, "values": {"band_gap_eV": 5.3, "gap_type": "indirect", "valence_top_at": "near k = (0, 0.33, 0.16)", "conduction_bottom_at": "Γ", "least_direct_gap_eV": 5.35, "least_direct_gap_at": "Γ", "band_gap_with_spin_orbit_eV": 5.17, "gap_type_with_spin_orbit": "direct, or nearly so", "least_direct_gap_with_spin_orbit_eV": 5.17}, "ground_state": {"method": "r²SCAN+rVV10", "program": "dft", "energy_above_hull_meV_per_atom": 77, "band_gap_eV": 4.25, "band_gap_with_spin_orbit_eV": 4.09, "magnetic_order": "none"}, "notes_on_the_results": {"on_the_method": {"known_error": "In our tests on 35 oxides of early transition metals to which it gave over 4 eV, HSE06's gap was always wider than the measured one, mostly an edge of absorption, by 1.0 eV on average."}}, "run_times": {"this_property": ["HSE06 single point with band energies, 2 runs (11 atoms, bands at 1 k-point): 9 s (3×3×3 k-mesh) and 13 s (48 k-points) on 16 vCPUs (AMD EPYC).", "HSE06+SOC single point with band energies (11 atoms, 3×3×3 k-mesh, bands at 1 k-point): 55 s on 16 vCPUs (AMD EPYC).", "Together these used 21 vCPU-minutes."]}}